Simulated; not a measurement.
{"formula": "CuAu2Zn", "space_group": "P4/mmm", "property": "plasma frequency and Fermi velocity", "method": {"name": "r²SCAN", "program": "The DFT code and BoltzTraP2 26.3.1", "known_error": "In our tests on 28 metals, its plasma frequencies missed the measured ones by 13% in the median and were mostly too high, most of all in the magnets Fe and FeSn, at 1.7 and 2.6 times the measured."}, "notes": ["BoltzTraP2 interpolated the bands from 294 irreducible k-points. The sums over the Fermi surface are at 300 K, without spin–orbit coupling. The plasma frequency is Drude's, unscreened. All electrons are taken to have one mean free path λ, which isn't calculated. Correlations that make electrons heavier are left out."], "values": {"plasma_frequency_eV": 8.39, "rms_fermi_velocity_1e5_m_per_s": 11.9, "resistivity_times_mean_free_path_1e-16_ohm_m2": 8.57, "lowest_plasma_frequency_eV": 7.48, "highest_plasma_frequency_eV": 8.81, "resistivity_times_mean_free_path_along_best_axis_1e-16_ohm_m2": 7.94, "resistivity_times_mean_free_path_along_worst_axis_1e-16_ohm_m2": 10.2}, "structure": {"cell": {"a": 4.152, "c": 3.491}, "sites": [["Cu", "1a", 0, 0, 0], ["Au", "2e", 0, 0.5, 0.5], ["Zn", "1c", 0.5, 0.5, 0]], "relaxed_in": "r²SCAN", "starting_structure": "a calculated one from the Open Quantum Materials Database"}, "ground_state": {"method": "r²SCAN", "program": "dft", "energy_above_hull_meV_per_atom": 0, "magnetic_order": "none"}, "notes_on_the_results": {"notes": ["The plasma frequency is 8.81 eV in the ab plane and 7.48 along c, with a root mean square of 8.39. On their own k-mesh, these sums have 0.29 states per eV and atom at the Fermi level.", "The resistivity times λ is 7.94 × 10⁻¹⁶ Ω m² in the ab plane and 10.2 along c, with a harmonic mean of 8.57."]}, "run_times": {"this_property": ["r²SCAN single point with band energies, 3 runs (4 atoms, 700 k-points): from 8 s (bands at 294 k-points) to 13 s (bands at 320 k-points) on 4 vCPUs (AMD EPYC), summing to 30 s.", "BoltzTraP2, band interpolation and Boltzmann transport, 2 runs (4 atoms, 3 bands): 6 s (125 irreducible k-points) and 6 s (294 irreducible k-points) on 4 vCPUs (AMD EPYC).", "Together these used 2.8 vCPU-minutes."]}}